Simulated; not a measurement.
{"formula": "Sc6GaP2S3", "space_group": "C2/m", "property": "optical response and colour of a metal", "method": {"name": "r²SCAN", "program": "dft", "known_error": "In our tests on 21 metals, its reflectance near 633 nm missed the measured one by 4 percentage points in the median, but by 19 to 28 in copper, TiN and AuAl₂, and in an earlier test by 38 in VN."}, "notes": ["The spectrum is that of independent particles, without local fields or spin–orbit coupling. The free electrons' damping isn't calculated, but taken as 0.1 eV. The transitions between bands are smeared by 0.1 eV, and their lifetimes, which would smooth peaks and dips, are left out.", "A reflectance is a flat surface's at normal incidence, and the colour is that of its mirror reflection in daylight. They and ε are means over polarisations. The film is free-standing and has that mean ε, and the sunlight is AM1.5G. The sphere is far smaller than the wavelength, and a value for a range is a mean over photon energy.", "The lowest plasmon is taken as the first energy at which ε₁ rises through zero with an ε₂ under 2, or under 5 if that zero is sharp. The strongest peak of energy loss can lie far higher. Over 8 eV ε₁ often grazes zero, so the plasmon can be many eV wide, and another zero could have counted. Its energy hasn't been tested against measurement."], "structure": {"cell": {"a": 16.427, "b": 3.695, "c": 7.602, "beta": 103.89}, "sites": [["Sc", "4i", 0.1671, 0, 0.0884], ["Sc", "4i", 0.1706, 0, 0.5772], ["Sc", "4i", 0.4995, 0, 0.743], ["Ga", "2a", 0, 0, 0], ["P", "4i", 0.3336, 0, 0.6665], ["S", "2c", 0, 0, 0.5], ["S", "4i", 0.3318, 0, 0.169]], "relaxed_in": "r²SCAN", "starting_structure": "a calculated one from the Alexandria database"}, "values": {"unscreened_plasma_energy_of_free_electrons_eV": 3.33, "least_unscreened_plasma_energy_over_polarisations_eV": 3.1, "polarisation_of_plasmon_and_onset": "in the direction in which the crystal conducts best", "lowest_plasmon_eV": 18.16, "interband_onset_eV": null, "reflectance_percent": {"450 nm": 32, "550 nm": 37, "633 nm": 39, "650 nm": 40}, "permittivity_at_633_nm": {"ε1": 1.9, "ε2": 10}, "interband_ε2": {"0.5 eV": 30, "0.75 eV": 17, "1 eV": 17, "1.25 eV": 15, "1.5 eV": 13, "2 eV": 10, "3 eV": 7.1, "5 eV": 7.1}, "colour_CIELAB": {"L*": 67, "a*": 1, "b*": 6, "C*": 6}, "sunlight_absorbed_by_an_opaque_piece_percent": 55, "daylight_through_a_10_nm_film_percent": 44, "width_of_hyperbolic_range_eV": 0.0, "absorption_of_a_small_sphere_in_water_um2_per_um3": {"400 to 700 nm": 20, "700 to 1350 nm": 9.5}, "mean_interband_ε2_from_800_to_2500_nm": 17}, "ground_state": {"method": "r²SCAN", "program": "dft", "energy_above_hull_meV_per_atom": 45, "magnetic_order": "none"}, "notes_on_the_results": {"notes": ["The free electrons' plasma energy is 3.33 eV (3.5 at 50° from c, 3.4 along b and 3.1 at 36° from a). The plasmon is given for light polarised in the direction in which the crystal conducts best. That polarisation's ε₁ first rises through zero at 1.17 eV, but with an ε₂ of 17 that is too damped to count as a plasmon. The lowest zero that is sharp, or has little loss, is the plasmon at 18.16 eV.", "For light polarised in the direction in which the crystal conducts best, the ε₂ of the transitions between bands is already over 1 at 0.3 eV, the lowest energy that is looked at, so no onset is given. A clear window, in which it stays under 1 just above the plasmon, is looked for only where the plasmon lies under 5 eV.", "At 633 nm, depending on the polarisation, the reflectance runs from 36 to 43%, a contrast of 7 points.", "The absorption of a small sphere of it in water has no strong, clear peak between 0.5 and 5 eV, but rises to 45 μm² per μm³ by 5 eV. The sphere's plasmon needs ε₁ near −3.5 and a small ε₂.", "From 5.98 eV to 7.39 eV, ε₁ is negative for one polarisation and positive for another, and that is the widest of several such stretches. But to count as hyperbolic it has to be larger in size than ε₂ in both, and no such range is 0.05 eV wide. Within that stretch it comes nearest at 6.20 eV, where ε is −0.87 + 6.7i along b and 1.3 + 6.4i at 31° from c."]}, "run_times": {"this_property": ["r²SCAN single point with independent-particle optics (12 atoms, 288 k-points, 151 bands, k·p interpolation between the k-points): 85 s on 16 vCPUs (AMD EPYC)."]}}